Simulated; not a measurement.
{"material": "amorphous SiO₂/largely crystalline HfO₂ with an oxide layer of 50% Al and 50% Ge", "family": "dipole layers between amorphous silica and largely crystalline hafnia", "design": {"dopant": "Ge", "codopant": "Al", "share": 50}, "added_cations_1e14_per_cm2": {"Al": 3.63, "Ge": 3.63}, "method": "Learned potentials made this structure. NEP89 quenched the two films, and PET-MAD relaxed them, and then, with every mass set to 25 u, melted the middle of the stack at 5000 K, held it at 3200 K for 4.5 ps, cooled it to 1400 K in 9 ps and then to 100 K, and relaxed it. r²SCAN at 500 eV (PAW, Γ point, dipole correction) then relaxed it for up to 12 steps, towards 0.12 eV/Å. Atoms tagged 0 stayed where the potentials put them, and those tagged 2 moved as one body. The undoped stacks' and crystalline oxides' values were calculated beforehand in the DFT code, with the same PAW files. A threshold shift is the vacuum step of a blank, which is the same stack with a layer of HfO₂, less this stack's.", "check_against_measurements": "This method missed its check: for six elements, differences between mean shifts were 0.32 V off, where 0.25 was allowed and predicting no change gives 0.44. That supports a large change's direction, and not its size. The other quantities are unchecked. Measured with Al alone, in other stacks: +40 mV for each 10¹⁴/cm² (Suarez-Segovia et al., IEEE Electron Device Letters), and +0.12 V for 0.56 nm of its oxide (Zheng et al., IEEE Transactions on Electron Devices, 2022). No measured shift was compared for Ge.", "limits": "There is no silicon channel, gate metal or fixed charge, and the layer was put at the interface by hand. The potentials have no explicit long-range electrostatics. PET-MAD's energies favour large dipoles more than r²SCAN's do, so it probably exaggerates differences between layers. The slab's free faces can set its gap. The melt's height is fixed by an assumed volume for each oxide, which the added thickness mostly repeats.", "note": "This is one small glass. Its step scatters from glass to glass by 0.6 to 1.2 V, depending on the layer, so only the mean of many is a prediction. A state's shares are as the DFT code divides it among the atoms, and another division would give other shares.", "zero_of_the_shifts": "The blank only adds HfO₂ to HfO₂, which should shift nothing, yet its vacuum step lies 0.26 ± 0.05 V from that of the stack with no layer, for an unknown cause. So the zero of these shifts is unsure by about that much, and those from the blank were mostly more negative than the measured ones.", "threshold_shift_of_all_cells_V": {"mean": 0.237, "standard_error": 0.084, "cells": 124, "mean_from_the_stack_with_no_layer": 0.502}, "r2SCAN": {"vacuum_step_hafnia_less_silica_eV": -2.115, "slab_gap_eV": 3.878, "highest_filled_state_shares": {"Si": 0.04, "O": 0.95, "Hf": 0.0, "Al": 0.0, "Ge": 0.0}, "lowest_empty_state_shares": {"Si": 0.0, "O": 0.45, "Hf": 0.48, "Al": 0.01, "Ge": 0.05}, "threshold_shift_V": 0.331, "largest_force_left_eV_per_angstrom": 0.118, "dopants": {"Al": {"effective_coordination_number": 4.58, "oxygen_bond_angstrom": 1.828, "share_of_its_oxygens_on_Si": 0.17, "share_of_its_oxygens_on_Hf": 0.67}, "Ge": {"effective_coordination_number": 4.26, "oxygen_bond_angstrom": 1.788, "share_of_its_oxygens_on_Si": 0.11, "share_of_its_oxygens_on_Hf": 0.67}}, "Si_O_Si_bridges": 47, "oxygens_on_one_Si": 4, "O_O_bonds": 0}, "structure_from_the_learned_potentials": {"cell_angstrom": [10.5, 10.5, 29.0], "elements": "Si Si Si O O Si O Si O O O O O Si O Si O Si O O O Si O O Si O O O O O Si Si Si O Si Si O Si O O O O Si O Si O O O O O Si Si O O O Si Si O O O Si O O Si O O O O O O O O O O Hf O Hf Hf Hf O O Hf O O O O O O Hf Hf O Hf Hf O O Hf Hf O O Hf Hf Hf O O O Hf O Hf O Hf Hf O O O O O Hf O O Hf O O O O O O O O O O Hf O O O O O Hf O O Hf O O O Hf O O O O Al Al Ge Ge O O Ge Ge Al O O O O O Al O O O", "tags": "0111111110000101010111011111001000110011111001111100000000010000100101112111222211211221122121221212212121112212111211221111212112112221212222211111111111111111111111", "positions_angstrom": [[6.223, 4.49, 6.669], [6.229, 4.363, 9.744], [8.363, 2.549, 10.804], [4.221, 3.09, 12.4], [9.12, 7.932, 13.033], [1.329, 5.711, 10.856], [0.988, 4.932, 9.486], [9.922, 6.504, 13.169], [0.012, 5.884, 11.805], [4.187, 0.811, 6.019], [7.568, 8.087, 6.12], [6.368, 3.982, 8.197], [7.666, 4.291, 5.921], [5.023, 7.375, 12.362], [9.73, 7.758, 7.602], [4.646, 1.555, 12.094], [4.166, 2.169, 8.213], [7.576, 1.158, 13.333], [9.373, 4.705, 7.856], [8.519, 2.086, 12.36], [2.2, 9.639, 14.225], [2.733, 9.476, 12.55], [4.89, 8.663, 6.474], [0.641, 6.955, 14.188], [7.609, 8.798, 12.187], [7.073, 5.706, 9.865], [7.926, 7.728, 10.946], [6.904, 9.888, 10.984], [3.679, 10.112, 8.312], [10.27, 10.38, 7.329], [7.387, 10.484, 9.552], [9.988, 9.17, 8.343], [6.169, 7.696, 6.929], [6.127, 0.39, 8.494], [6.687, 7.248, 10.016], [4.057, 4.594, 11.776], [9.416, 6.224, 5.572], [9.2, 7.764, 6.067], [9.597, 3.403, 10.195], [2.473, 4.912, 11.669], [3.733, 8.21, 12.863], [1.096, 9.108, 12.038], [1.669, 8.751, 10.438], [8.571, 9.499, 9.02], [10.389, 3.931, 8.868], [5.253, 7.44, 10.757], [8.245, 1.327, 9.78], [6.934, 3.309, 10.736], [1.889, 7.157, 10.428], [8.129, 10.096, 13.18], [9.216, 4.729, 6.226], [3.746, 9.859, 6.692], [6.428, 7.874, 8.553], [5.076, 3.48, 6.064], [2.205, 9.547, 6.152], [0.645, 10.102, 5.996], [0.906, 2.618, 6.326], [0.977, 9.071, 8.963], [0.717, 1.18, 5.524], [4.71, 4.546, 10.282], [3.995, 2.358, 6.593], [5.842, 6.102, 6.631], [2.51, 2.918, 6.201], [4.596, 0.791, 8.975], [4.549, 1.183, 10.537], [0.59, 2.769, 7.946], [10.373, 3.712, 5.65], [3.002, 9.584, 10.85], [10.183, 8.895, 5.301], [6.352, 8.082, 13.002], [3.564, 0.549, 12.934], [4.765, 5.773, 12.672], [9.756, 4.65, 21.877], [6.566, 8.857, 17.836], [7.873, 5.008, 18.261], [2.802, 5.854, 18.211], [1.007, 0.515, 22.17], [6.256, 8.424, 23.267], [2.752, 3.177, 23.269], [6.256, 9.897, 21.878], [4.484, 3.218, 19.722], [9.844, 2.026, 19.473], [6.255, 1.925, 21.684], [0.914, 0.705, 20.005], [4.496, 6.076, 20.086], [4.504, 1.88, 23.642], [1.006, 1.885, 23.642], [4.725, 0.741, 19.955], [4.562, 4.746, 18.439], [9.755, 3.179, 23.269], [2.757, 9.9, 21.884], [9.606, 7.653, 19.693], [6.252, 3.176, 23.269], [2.934, 7.055, 15.64], [1.006, 7.133, 23.643], [9.759, 8.428, 23.271], [10.206, 9.172, 14.446], [2.756, 1.928, 21.684], [4.508, 1.999, 15.264], [4.505, 0.513, 22.169], [4.503, 5.762, 22.163], [4.632, 10.066, 18.14], [6.259, 7.174, 21.68], [8.686, 8.762, 15.661], [8.001, 1.881, 23.64], [1.056, 9.968, 18.247], [2.852, 8.673, 17.854], [2.835, 2.066, 19.562], [8.006, 7.13, 23.636], [1.005, 5.767, 22.166], [6.309, 7.508, 19.626], [1.002, 4.327, 23.696], [6.63, 3.445, 18.508], [1.168, 3.222, 19.77], [4.847, 4.023, 16.523], [4.504, 4.322, 23.69], [1.055, 4.685, 18.401], [0.832, 6.022, 19.885], [9.762, 1.93, 21.686], [2.756, 8.426, 23.269], [0.327, 5.403, 16.464], [0.049, 1.289, 17.599], [1.045, 8.517, 19.68], [5.871, 1.177, 17.689], [8.004, 4.323, 23.692], [8.042, 5.931, 20.072], [9.758, 9.9, 21.882], [7.951, 1.404, 19.848], [9.582, 3.89, 18.568], [6.255, 4.647, 21.877], [2.817, 7.391, 19.536], [7.927, 8.528, 20.154], [4.507, 7.128, 23.636], [2.754, 7.177, 21.682], [9.766, 7.179, 21.683], [9.071, 5.401, 14.013], [8.004, 5.762, 22.165], [2.669, 3.374, 17.712], [2.752, 4.65, 21.881], [8.005, 0.512, 22.169], [4.508, 9.57, 23.694], [8.004, 9.572, 23.695], [1.008, 9.576, 23.699], [6.298, 2.551, 16.311], [6.053, 1.232, 12.76], [9.534, 9.339, 18.325], [8.743, 6.958, 17.858], [2.838, 0.626, 18.184], [1.68, 5.932, 15.261], [6.162, 1.99, 19.652], [9.455, 4.56, 15.491], [8.247, 8.634, 17.297], [10.216, 0.532, 14.662], [4.584, 8.585, 19.6], [3.234, 3.192, 15.924], [2.652, 8.701, 15.931], [3.356, 0.626, 14.799], [6.112, 6.07, 18.132], [7.397, 1.712, 14.863], [0.932, 9.144, 16.297], [2.484, 4.42, 14.98], [7.899, 4.298, 16.297], [0.337, 1.623, 15.828], [10.23, 3.099, 15.262], [2.118, 1.702, 15.552], [4.002, 9.906, 15.993]]}, "structure_after_r2SCAN": {"cell_angstrom": [10.5, 10.5, 29.0], "elements": "Si Si Si O O Si O Si O O O O O Si O Si O Si O O O Si O O Si O O O O O Si Si Si O Si Si O Si O O O O Si O Si O O O O O Si Si O O O Si Si O O O Si O O Si O O O O O O O O O O Hf O Hf Hf Hf O O Hf O O O O O O Hf Hf O Hf Hf O O Hf Hf O O Hf Hf Hf O O O Hf O Hf O Hf Hf O O O O O Hf O O Hf O O O O O O O O O O Hf O O O O O Hf O O Hf O O O Hf O O O O Al Al Ge Ge O O Ge Ge Al O O O O O Al O O O", "tags": "0111111110000101010111011111001000110011111001111100000000010000100101112111222211211221122121221212212121112212111211221111212112112221212222211111111111111111111111", "positions_angstrom": [[6.223, 4.49, 6.669], [6.206, 4.356, 9.737], [8.36, 2.568, 10.773], [4.197, 3.127, 12.383], [9.116, 8.029, 12.849], [1.384, 5.747, 10.734], [1.045, 4.917, 9.406], [9.903, 6.6, 12.926], [0.01, 6.014, 11.565], [4.187, 0.811, 6.019], [7.568, 8.087, 6.12], [6.368, 3.982, 8.197], [7.666, 4.291, 5.921], [5.025, 7.39, 12.345], [9.73, 7.758, 7.602], [4.661, 1.609, 12.053], [4.166, 2.169, 8.213], [7.592, 1.192, 13.271], [9.373, 4.705, 7.856], [8.535, 2.137, 12.331], [2.154, 9.703, 14.076], [2.764, 9.506, 12.447], [4.89, 8.663, 6.474], [0.616, 7.014, 13.954], [7.589, 8.827, 12.116], [7.047, 5.695, 9.881], [7.887, 7.741, 10.891], [6.866, 9.904, 10.946], [3.679, 10.112, 8.312], [10.27, 10.38, 7.329], [7.388, 10.494, 9.528], [9.988, 9.17, 8.343], [6.169, 7.696, 6.929], [6.127, 0.39, 8.494], [6.654, 7.232, 9.996], [4.038, 4.628, 11.756], [9.416, 6.224, 5.572], [9.2, 7.764, 6.067], [9.602, 3.429, 10.199], [2.456, 4.952, 11.643], [3.743, 8.248, 12.832], [1.122, 9.113, 11.933], [1.725, 8.742, 10.37], [8.571, 9.499, 9.02], [10.389, 3.931, 8.868], [5.224, 7.44, 10.74], [8.256, 1.331, 9.771], [6.915, 3.297, 10.719], [2.027, 7.16, 10.321], [8.114, 10.139, 13.082], [9.216, 4.729, 6.226], [3.746, 9.859, 6.692], [6.428, 7.874, 8.553], [5.076, 3.48, 6.064], [2.205, 9.547, 6.152], [0.645, 10.102, 5.996], [0.906, 2.618, 6.326], [0.977, 9.071, 8.963], [0.717, 1.18, 5.524], [4.687, 4.553, 10.265], [3.995, 2.358, 6.593], [5.842, 6.102, 6.631], [2.51, 2.918, 6.201], [4.596, 0.791, 8.975], [4.562, 1.224, 10.516], [0.59, 2.769, 7.946], [10.373, 3.712, 5.65], [3.049, 9.592, 10.778], [10.183, 8.895, 5.301], [6.357, 8.097, 12.973], [3.576, 0.574, 12.833], [4.76, 5.79, 12.663], [9.66, 4.746, 21.556], [6.487, 8.967, 17.548], [7.803, 5.135, 17.935], [2.709, 5.926, 17.923], [0.911, 0.612, 21.849], [6.16, 8.52, 22.946], [2.656, 3.273, 22.948], [6.16, 9.994, 21.556], [4.415, 3.296, 19.392], [9.751, 2.122, 19.152], [6.159, 2.021, 21.363], [0.825, 0.808, 19.697], [4.415, 6.168, 19.772], [4.408, 1.977, 23.321], [0.91, 1.982, 23.321], [4.606, 0.83, 19.675], [4.487, 4.85, 18.135], [9.659, 3.275, 22.948], [2.661, 9.996, 21.562], [9.521, 7.772, 19.388], [6.156, 3.272, 22.948], [2.899, 7.102, 15.41], [0.91, 7.23, 23.322], [9.663, 8.524, 22.95], [10.223, 9.271, 14.199], [2.66, 2.024, 21.363], [4.474, 2.053, 15.091], [4.409, 0.61, 21.848], [4.407, 5.858, 21.841], [4.569, 10.139, 17.878], [6.163, 7.27, 21.359], [8.656, 8.888, 15.392], [7.905, 1.977, 23.319], [0.972, 10.061, 17.961], [2.78, 8.743, 17.596], [2.744, 2.156, 19.239], [7.91, 7.227, 23.315], [0.909, 5.863, 21.845], [6.228, 7.605, 19.312], [0.906, 4.424, 23.374], [6.561, 3.562, 18.187], [1.079, 3.318, 19.471], [4.779, 4.143, 16.229], [4.408, 4.418, 23.369], [0.964, 4.765, 18.106], [0.741, 6.124, 19.57], [9.666, 2.026, 21.364], [2.66, 8.522, 22.948], [0.256, 5.478, 16.176], [-0.023, 1.39, 17.292], [0.962, 8.619, 19.395], [5.788, 1.288, 17.495], [7.908, 4.419, 23.37], [7.956, 6.034, 19.755], [9.662, 9.996, 21.561], [7.856, 1.514, 19.532], [9.484, 3.976, 18.265], [6.159, 4.744, 21.556], [2.719, 7.468, 19.235], [7.835, 8.629, 19.857], [4.411, 7.225, 23.315], [2.658, 7.273, 21.361], [9.67, 7.276, 21.362], [9.017, 5.486, 13.709], [7.908, 5.858, 21.844], [2.588, 3.454, 17.418], [2.656, 4.746, 21.559], [7.909, 0.608, 21.848], [4.412, 9.667, 23.373], [7.908, 9.668, 23.374], [0.912, 9.672, 23.378], [6.248, 2.655, 16.11], [6.063, 1.292, 12.724], [9.444, 9.472, 18.051], [8.655, 7.082, 17.552], [2.756, 0.703, 17.883], [1.646, 5.994, 14.998], [6.058, 2.075, 19.318], [9.391, 4.652, 15.186], [8.17, 8.766, 17.004], [10.224, 0.629, 14.37], [4.503, 8.673, 19.326], [3.191, 3.281, 15.649], [2.605, 8.744, 15.705], [3.32, 0.694, 14.648], [6.031, 6.167, 17.82], [7.425, 1.718, 14.812], [0.864, 9.169, 16.064], [2.435, 4.489, 14.688], [7.831, 4.43, 15.983], [0.29, 1.738, 15.535], [10.166, 3.196, 14.955], [2.071, 1.801, 15.297], [3.974, 9.946, 15.778]]}, "run_times": ["melt and quench of 2 cells with the learned potential PET-MAD, 64 runs (166 atoms): 2,075 to 5,449 s each on 4 vCPUs (AMD EPYC, Intel Xeon).", "r²SCAN relaxation, 128 runs (166 atoms): 101 to 726 s each on 16 vCPUs (AMD EPYC, Intel Xeon).", "HSE06 single point, 4 runs (166 atoms): 355 to 490 s each on 16 vCPUs (AMD EPYC)."]}